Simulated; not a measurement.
{"formula": "K4BiH", "space_group": "Cmcm", "property": "refractive index and optical absorption", "method": {"name": "r²SCAN+rVV10 by independent particles, moved to HSE06's gap, without excitons, local fields, phonons or spin–orbit coupling", "program": "dft", "known_error": "In our tests on 54 crystals with direct gaps over 1.2 eV, it missed the refractive index measured below the gap by 3% on average, while Abbe numbers were about a quarter too high, and absorption near the edge was often only half the measured."}, "notes": ["If p, d or f levels of Bi form a band edge, spin–orbit coupling mixes them, which can brighten a weak or forbidden transition, though not one that parity forbids, and can shrink the spread between polarisations.", "The onsets share the error of HSE06's gap. In our tests on 56 compounds of Tl, Pb or Bi, HSE06 without spin–orbit coupling missed the measured gap by 0.5 eV on average, and was usually too wide.", "The remaining notes are on the crystal's structure and ground state.", "Without spin–orbit coupling, the gap in r²SCAN+rVV10 of a compound of Pb, Bi or Po can be far wider than the real one, as it is in PbTe and Bi₂Te₃.", "With spin–orbit coupling a gap in r²SCAN+rVV10 is usually too narrow, so it needn't be nearer the real one than the gap without."], "caution": "Some of these results are doubtful; see the notes after them.", "values": {"refractive_index_at_long_wavelengths": 2.5, "electronic_permittivity": 6.23, "refractive_index_at_589_nm": 2.84, "refractive_index_at_589_nm_by_polarisation": {"along a": 2.74, "along b": 2.9, "along c": 2.89}, "birefringence_at_long_wavelengths": 0.094, "birefringence_at_589_nm": 0.156, "abbe_number": null, "onset_of_direct_absorption_at_1_per_μm_eV": 1.58, "onset_above_band_gap_eV": 0.18, "onset_of_direct_absorption_at_10_per_μm_eV": 1.73, "direct_absorption_at_589_nm_per_μm": 33, "efficiency_of_an_ideal_solar_cell_0.5_μm_thick_by_direct_absorption_percent": 27.6}, "structure": {"cell": {"a": 5.888, "b": 18.529, "c": 7.576}, "sites": [["K", "4a", 0, 0, 0], ["K", "4c", 0, 0.425, 0.25], ["K", "8f", 0, 0.1919, 0.0053], ["Bi", "4c", 0, 0.6268, 0.25], ["H", "4c", 0, 0.9039, 0.25]], "relaxed_in": "r²SCAN+rVV10", "starting_structure": "a calculated one from the Alexandria database"}, "ground_state": {"method": "r²SCAN+rVV10", "program": "dft", "energy_above_hull_meV_per_atom": 17, "magnetic_order": "none"}, "notes_on_the_results": {"notes": ["Every transition is moved up by 0.15 eV, which makes the least direct gap 1.45 eV, as in HSE06. The band gap in HSE06 is 1.40 eV, and without phonons nothing is absorbed between the two.", "The transition across r²SCAN+rVV10's least direct gap, at Γ, is forbidden or nearly so: its Kane energy 2|p|²/m is under 0.01 eV. The first transition at that point whose mean Kane energy is 1 eV or more lies 0.19 eV higher.", "Some polarisation reaches 1 per μm at 1.51 eV, and at 1.61 eV all of them do, a spread of 0.10 eV. By axis, it is first reached at 1.51 eV along a, 1.61 eV along b and 1.61 eV along c.", "Up to 8 eV, the mean ε₂, smoothed by 0.1 eV, has peaks of 8.7 at 2.1 eV and 7.1 at 3.4 eV.", "Light of 589 nm lies above the direct gap, so the index there is the real part of a complex one, which we haven't tested and which can change fast with the wavelength. The mean index doesn't rise from 656 nm to 486, where it is 3.47 and 2.02, so it has no Abbe number.", "Sunlight (AM1.5G) offers 32.7 mA/cm² above the band gap of 1.40 eV, of which a film 500 nm thick on a mirror, with no reflection at its front, absorbs 27.2. With only the radiative loss of a perfect absorber with that gap, a film's efficiency would be 27.6%.", "Spin–orbit coupling, which is left out, narrows the least direct gap by 0.36 eV, and may move the onsets by as much. A solar cell's efficiency could be far from this one."]}, "run_times": {"this_property": ["HSE06 single point with band energies (12 atoms, 48 k-points, bands at 5 k-points): 21 s on 32 vCPUs (Intel Xeon).", "r²SCAN+rVV10 single point with independent-particle optics (12 atoms, 48 k-points, 123 bands, k·p interpolation between the k-points): 89 s on 4 vCPUs (Intel Xeon).", "r²SCAN+rVV10 single point with independent-particle optics (12 atoms, 48 k-points, 1 k-point for the optics, 21 empty bands): 24 s on 4 vCPUs (AMD EPYC).", "Together these used 19 vCPU-minutes."]}}